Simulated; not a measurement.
{"formula": "MgAu2ZnAl", "space_group": "P3m1", "property": "electric field gradients and quadrupole couplings", "method": {"name": "r²SCAN", "program": "dft", "known_error": "These runs use's own PAW data, which differ from the ground state's."}, "notes": ["The gradients are for atoms at rest. Vzz is the tensor's principal value of largest size. A coupling is the size of eQVzz/h, for the isotope's tabulated quadrupole moment Q (Stone, IAEA, INDC(NDS)-0833, 2021). A site's number counts its element's sites in the structure's order.", "Spin–orbit coupling is left out, which can move the gradients at and beside Au. In our tests it moved some heavy elements' by next to nothing, and Bi's in Bi₂Se₃ by over half."], "caution": "Some of these results are doubtful; see the notes after them.", "structure": {"cell": {"a": 4.461, "c": 5.22}, "sites": [["Mg", "1a", 0, 0, 0], ["Au", "1b", "1/3", "2/3", 0.182], ["Au", "1c", "2/3", "1/3", 0.8416], ["Zn", "1b", "1/3", "2/3", 0.6662], ["Al", "1c", "2/3", "1/3", 0.36]], "relaxed_in": "r²SCAN", "starting_structure": "a calculated one from the Alexandria database"}, "values": {"sites": {"Mg": {"Vzz_1e21_V_per_m2": 2.81, "asymmetry": 0.0, "isotope": "25Mg", "quadrupole_coupling_size_MHz": 13.5, "highest_NQR_line_MHz": 4.05}, "Au1": {"Vzz_1e21_V_per_m2": -8.9, "asymmetry": 0.0, "Vzz_axis": "along c (towards a neighbouring Zn)", "isotope": "197Au", "quadrupole_coupling_size_MHz": 118, "highest_NQR_line_MHz": 58.8}, "Au2": {"Vzz_1e21_V_per_m2": -8.73, "asymmetry": 0.0, "Vzz_axis": "along c (towards a neighbouring Al)", "isotope": "197Au", "quadrupole_coupling_size_MHz": 115, "highest_NQR_line_MHz": 57.7}, "Zn": {"Vzz_1e21_V_per_m2": -6.36, "asymmetry": 0.0, "isotope": "67Zn", "quadrupole_coupling_size_MHz": 18.8, "highest_NQR_line_MHz": 5.63}, "Al": {"Vzz_1e21_V_per_m2": -3.06, "asymmetry": 0.0, "isotope": "27Al", "quadrupole_coupling_size_MHz": 10.9, "highest_NQR_line_MHz": 3.26}}}, "ground_state": {"method": "r²SCAN", "program": "dft", "energy_above_hull_meV_per_atom": 16, "magnetic_order": "none"}, "notes_on_the_results": {"notes": ["At Au1, a coarser mesh of k-points changes the gradient by 7%.", "At Au2, a coarser mesh of k-points changes the gradient by 8%.", "By Löwdin's projections in the DFT code, Au1's d orbitals hold 9.70 electrons, and dxy + dx²−y² − (dxz + dyz)/2 − dz² is +0.01, with z along the axis of Vzz; Au2's d orbitals hold 9.73 electrons, and dxy + dx²−y² − (dxz + dyz)/2 − dz² is +0.08, with z along the axis of Vzz. These counts move charge from anions to cations, so they compare only between sites with like neighbours, and to about 0.03 electron. A positive imbalance makes Vzz more positive, but uneven p orbitals, which aren't counted, often outweigh it.", "The gradient at Au1 and Au2 is less sure than the known error says. Those of linear gold(I) were 11 to 38% too small, and those of square-planar gold(III) up to 1.9 mm/s off, most of all where the measured one is near zero.", "At Mg, Zn and Al, a coarser mesh of k-points may change the gradient by up to a quarter, or by 0.04 × 10²¹ V/m² where it is small."]}, "run_times": {"this_property": ["r²SCAN single point with electric field gradients (5 atoms, 5,184 k-points): 2.6 min on 4 vCPUs (Intel Xeon).", "r²SCAN single point with electric field gradients on a coarser k-mesh as a check (5 atoms, 2,304 k-points): 24 s on 4 vCPUs (Intel Xeon).", "r²SCAN single point (5 atoms, 1,152 k-points): 19 s on 4 vCPUs (AMD EPYC).", "Together these used 13 vCPU-minutes."]}}